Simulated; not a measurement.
{"formula": "PbSn3S4", "space_group": "Pm", "property": "electric field gradients and quadrupole couplings", "method": {"name": "r²SCAN+rVV10", "program": "dft", "known_error": "In our tests on 74 crystals, 83 quadrupole couplings of various elements lay typically 10% from the measured ones, and within 25% four times in five, though small ones can be far off."}, "notes": ["The gradients are for atoms at rest. Vzz is the tensor's principal value of largest size. A coupling is the size of eQVzz/h, for the isotope's tabulated quadrupole moment Q (Stone, IAEA, INDC(NDS)-0833, 2021). A site's number counts its element's sites in the structure's order.", "Spin–orbit coupling is left out, which can move the gradients at and beside Pb and Sn. In our tests it moved some heavy elements' by next to nothing, and Bi's in Bi₂Se₃ by over half.", "We haven't compared a gradient at Pb with measurement, so the known error doesn't cover it.", "The remaining notes are on the crystal's structure and ground state.", "The ground state's two gaps alone don't show whether spin–orbit coupling has inverted the bands.", "Without spin–orbit coupling, the gap in r²SCAN+rVV10 of a compound of Pb, Bi or Po can be far wider than the real one, as it is in PbTe and Bi₂Te₃.", "With spin–orbit coupling a gap in r²SCAN+rVV10 is usually too narrow, unless the bands are inverted, so it needn't be nearer the real one than the gap without."], "caution": "Some of these results are doubtful; see the notes after them.", "values": {"sites": {"Pb": {"Vzz_1e21_V_per_m2": -15.9, "asymmetry": 0.38}, "Sn1": {"Vzz_1e21_V_per_m2": -13.1, "asymmetry": 0.19}, "Sn2": {"Vzz_1e21_V_per_m2": -17.3, "asymmetry": 0.17}, "Sn3": {"Vzz_1e21_V_per_m2": -14.9, "asymmetry": 0.2}, "S1": {"Vzz_1e21_V_per_m2": -1.35, "asymmetry": 0.76, "Vzz_axis": "at 59° to its shortest bond (to Sn)", "isotope": "33S", "quadrupole_coupling_size_MHz": 2.27, "highest_NQR_line_MHz": 1.24}, "S2": {"Vzz_1e21_V_per_m2": 3.11, "asymmetry": 0.96, "Vzz_axis": "along b", "isotope": "33S", "quadrupole_coupling_size_MHz": 5.22, "highest_NQR_line_MHz": 2.98}, "S3": {"Vzz_1e21_V_per_m2": -0.73, "asymmetry": 0.01, "Vzz_axis": "at 84° to its shortest bond (to Sn)", "isotope": "33S", "quadrupole_coupling_size_MHz": 1.22, "highest_NQR_line_MHz": 0.609}, "S4": {"Vzz_1e21_V_per_m2": 2.16, "asymmetry": 0.32, "Vzz_axis": "towards a neighbouring Sn", "isotope": "33S", "quadrupole_coupling_size_MHz": 3.62, "highest_NQR_line_MHz": 1.84}}}, "structure": {"cell": {"a": 6.223, "b": 4.066, "c": 8.326, "beta": 111.25}, "sites": [["Pb", "1a", 0, 0, 0], ["Sn", "1a", 0.4807, 0, 0.5035], ["Sn", "1b", 0.4383, 0.5, 0.9548], ["Sn", "1b", 0.922, 0.5, 0.4535], ["S", "1a", 0.1705, 0, 0.6488], ["S", "1a", 0.6711, 0, 0.1512], ["S", "1b", 0.2183, 0.5, 0.3004], ["S", "1b", 0.7113, 0.5, 0.7886]], "relaxed_in": "r²SCAN+rVV10", "starting_structure": "a calculated one from the Alexandria database"}, "ground_state": {"method": "r²SCAN+rVV10", "program": "dft", "energy_above_hull_meV_per_atom": 17, "magnetic_order": "none"}, "notes_on_the_results": {"notes": ["By Löwdin's projections, S1's p orbital along the axis of Vzz holds 1.58 electrons, and the two across it 1.53 each on average; S2's p orbital along the axis of Vzz holds 1.49 electrons, and the two across it 1.57 each on average; S4's p orbital along the axis of Vzz holds 1.50 electrons, and the two across it 1.57 each on average. These counts move charge from anions to cations, so they compare only between sites with like neighbours, and to about 0.03 electron. In our tests an imbalance of under 0.2 electron followed the gradient poorly.", "Where the asymmetry is near 1, Vzz's sign and axis say little."]}, "run_times": {"this_property": ["r²SCAN+rVV10 single point with electric field gradients (8 atoms, 200 k-points): 20 s on 4 vCPUs (AMD EPYC).", "r²SCAN+rVV10 single point (8 atoms, 200 k-points): 23 s on 4 vCPUs (AMD EPYC).", "Together these used 2.9 vCPU-minutes."]}}